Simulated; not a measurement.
{"formula": "C8H10CuN6S2", "space_group": "P-1", "property": "electric field gradients and quadrupole couplings", "method": {"name": "r²SCAN+rVV10", "program": "dft", "known_error": "In our tests on 74 crystals, none a known magnet or with a U, 83 quadrupole couplings lay typically 10% from the measured ones, but small ones can be far off, and in four salts with nearly degenerate d orbitals Fe's Mössbauer splittings were mostly 1.6 to 3 times too large."}, "notes": ["The gradients are for atoms at rest. Vzz is the tensor's principal value of largest size. A coupling is the size of eQVzz/h, for the isotope's tabulated quadrupole moment Q (Stone, IAEA, INDC(NDS)-0833, 2021). A site's number counts its element's sites in the structure's order.", "The gradients are those of the magnetic state, whose order, uneven filling of the orbitals or slight distortion can give a site a gradient or an asymmetry that the structure's symmetry forbids. Where it makes a site's atoms differ, the largest is given. An NQR line leaves out the hyperfine field of that order, which would split it.", "Our tests had no ²H, and no ¹⁴N in a molecule. Where water or a CH₃, NH₃ or NH₄ group turns, a measured coupling is an average, and can be far smaller.", "The remaining notes are on the crystal's structure and ground state.", "Without a U, the gap in r²SCAN+rVV10 of a compound with moments on an open d shell can be several times too narrow.", "r²SCAN+rVV10 can choose the wrong magnetic order, or give one to a crystal that really has none."], "caution": "Some of these results are doubtful; see the notes after them.", "values": {"sites": {"Cu": {"Vzz_1e21_V_per_m2": -8.19, "asymmetry": 0.55, "Vzz_axis": "at 79° to its shortest bond (to N)", "isotope": "63Cu", "quadrupole_coupling_size_MHz": 43.5, "highest_NQR_line_MHz": 22.8}, "C1": {"Vzz_1e21_V_per_m2": -3.41, "asymmetry": 0.25}, "C2": {"Vzz_1e21_V_per_m2": 1.18, "asymmetry": 0.37}, "C3": {"Vzz_1e21_V_per_m2": 2.57, "asymmetry": 0.96}, "C4": {"Vzz_1e21_V_per_m2": -2.33, "asymmetry": 0.53}, "C5": {"Vzz_1e21_V_per_m2": 1.25, "asymmetry": 0.33}, "C6": {"Vzz_1e21_V_per_m2": -3.1, "asymmetry": 0.1}, "C7": {"Vzz_1e21_V_per_m2": 1.35, "asymmetry": 0.36}, "C8": {"Vzz_1e21_V_per_m2": -3.33, "asymmetry": 0.05}, "N1": {"Vzz_1e21_V_per_m2": -2.37, "asymmetry": 0.16, "isotope": "14N", "quadrupole_coupling_size_MHz": 1.17, "highest_NQR_line_MHz": 0.927}, "N2": {"Vzz_1e21_V_per_m2": 8.48, "asymmetry": 0.17, "isotope": "14N", "quadrupole_coupling_size_MHz": 4.19, "highest_NQR_line_MHz": 3.32}, "N3": {"Vzz_1e21_V_per_m2": -8.26, "asymmetry": 0.45, "isotope": "14N", "quadrupole_coupling_size_MHz": 4.08, "highest_NQR_line_MHz": 3.52}, "N4": {"Vzz_1e21_V_per_m2": -8.15, "asymmetry": 0.35, "isotope": "14N", "quadrupole_coupling_size_MHz": 4.03, "highest_NQR_line_MHz": 3.37}, "N5": {"Vzz_1e21_V_per_m2": 4.59, "asymmetry": 0.25, "isotope": "14N", "quadrupole_coupling_size_MHz": 2.27, "highest_NQR_line_MHz": 1.84}, "N6": {"Vzz_1e21_V_per_m2": -2.61, "asymmetry": 0.05, "isotope": "14N", "quadrupole_coupling_size_MHz": 1.29, "highest_NQR_line_MHz": 0.984}, "H1": {"Vzz_1e21_V_per_m2": 2.79, "asymmetry": 0.03, "isotope": "2H", "quadrupole_coupling_size_MHz": 0.193, "highest_NQR_line_MHz": 0.146}, "H2": {"Vzz_1e21_V_per_m2": 2.71, "asymmetry": 0.02, "isotope": "2H", "quadrupole_coupling_size_MHz": 0.187, "highest_NQR_line_MHz": 0.141}, "H3": {"Vzz_1e21_V_per_m2": 3.63, "asymmetry": 0.17, "isotope": "2H", "quadrupole_coupling_size_MHz": 0.251, "highest_NQR_line_MHz": 0.199}, "H4": {"Vzz_1e21_V_per_m2": 2.8, "asymmetry": 0.04, "isotope": "2H", "quadrupole_coupling_size_MHz": 0.193, "highest_NQR_line_MHz": 0.147}, "H5": {"Vzz_1e21_V_per_m2": 2.93, "asymmetry": 0.07, "isotope": "2H", "quadrupole_coupling_size_MHz": 0.203, "highest_NQR_line_MHz": 0.155}, "H6": {"Vzz_1e21_V_per_m2": 3.43, "asymmetry": 0.09, "isotope": "2H", "quadrupole_coupling_size_MHz": 0.237, "highest_NQR_line_MHz": 0.183}, "H7": {"Vzz_1e21_V_per_m2": 3.31, "asymmetry": 0.2, "isotope": "2H", "quadrupole_coupling_size_MHz": 0.229, "highest_NQR_line_MHz": 0.183}, "H8": {"Vzz_1e21_V_per_m2": 2.73, "asymmetry": 0.04, "isotope": "2H", "quadrupole_coupling_size_MHz": 0.188, "highest_NQR_line_MHz": 0.143}, "H9": {"Vzz_1e21_V_per_m2": 2.78, "asymmetry": 0.03, "isotope": "2H", "quadrupole_coupling_size_MHz": 0.192, "highest_NQR_line_MHz": 0.146}, "H10": {"Vzz_1e21_V_per_m2": 2.71, "asymmetry": 0.03, "isotope": "2H", "quadrupole_coupling_size_MHz": 0.188, "highest_NQR_line_MHz": 0.142}, "S1": {"Vzz_1e21_V_per_m2": 19.9, "asymmetry": 0.05, "isotope": "33S", "quadrupole_coupling_size_MHz": 33.4, "highest_NQR_line_MHz": 16.7}, "S2": {"Vzz_1e21_V_per_m2": 20.7, "asymmetry": 0.05, "isotope": "33S", "quadrupole_coupling_size_MHz": 34.7, "highest_NQR_line_MHz": 17.4}}}, "structure": {"cell": {"a": 7.032, "b": 8.637, "c": 11.29, "alpha": 70.93, "beta": 80.98, "gamma": 63.21}, "sites": [["Cu", "2i", 0.2518, 0.4168, 0.3856], ["C", "2i", 0.0388, 0.1994, 0.7196], ["C", "2i", 0.2361, 0.6281, 0.0474], ["C", "2i", 0.2388, 0.4461, 0.104], ["C", "2i", 0.2564, 0.0987, 0.3704], ["C", "2i", 0.2537, 0.324, 0.0417], ["C", "2i", 0.2567, 0.1708, 0.1323], ["C", "2i", 0.2776, 1.0006, 0.1163], ["C", "2i", 0.3005, 0.5135, 0.6084], ["N", "2i", 0.1254, 0.6774, 0.3175], ["N", "2i", 0.2317, 0.3723, 0.227], ["N", "2i", 0.2408, 0.2047, 0.2447], ["N", "2i", 0.2449, 0.9414, 0.3987], ["N", "2i", 0.2807, 0.1697, 0.4485], ["N", "2i", 0.2923, 0.4299, 0.5471], ["H", "2i", 0.079, 0.7352, 0.0567], ["H", "2i", 0.13, 0.9842, 0.1422], ["H", "2i", 0.2262, 0.8901, 0.3353], ["H", "2i", 0.2756, 0.6484, 0.948], ["H", "2i", 0.2623, 0.3461, 0.9415], ["H", "2i", 0.2882, 0.0981, 0.5407], ["H", "2i", 0.2699, 0.8604, 0.4887], ["H", "2i", 0.309, 1.0062, 0.0177], ["H", "2i", 0.3496, 0.6423, 0.094], ["H", "2i", 0.4084, 0.882, 0.1714], ["S", "2i", 0.2533, 0.022, 0.7741], ["S", "2i", 0.3125, 0.6293, 0.6928]], "relaxed_in": "r²SCAN+rVV10", "starting_structure": "a measured one from the Crystallography Open Database"}, "ground_state": {"method": "r²SCAN+rVV10", "program": "dft", "energy_above_hull_meV_per_atom": 198, "magnetic_order": "antiferromagnetic", "kind_of_order_is_decided_in_this_method": false}, "notes_on_the_results": {"notes": ["By Löwdin's projections, Cu's d orbitals hold 9.28 electrons, and dxy + dx²−y² − (dxz + dyz)/2 − dz² is −0.58, with z along the axis of Vzz. These counts move charge from anions to cations, so they compare only between sites with like neighbours, and to about 0.03 electron. A positive imbalance makes Vzz more positive, but uneven p orbitals, which aren't counted, often outweigh it.", "Where the asymmetry is near 1, Vzz's sign and axis say little.", "The remaining notes are on the crystal's structure and ground state.", "The crystal's relaxation moved far from the starting structure.", "Its volume ends 6% smaller than in the measured structure from which it began. The calculation leaves out thermal and zero-point expansion.", "The magnetic order is undecided, since the lowest states are too close to rank with confidence.", "The gap depends on the order: in r²SCAN+rVV10 and on the same k-points, another state, with a net moment of 1.0 μB per formula unit, has a gap that is 0.08 eV narrower."]}, "run_times": {"this_property": ["r²SCAN+rVV10 single point with electric field gradients (54 atoms, 80 k-points, spin-polarised): 95 s on 16 vCPUs (AMD EPYC).", "r²SCAN+rVV10 single point (54 atoms, 80 k-points, spin-polarised): 5.3 min on 16 vCPUs (Intel Xeon).", "Together these used 1.8 vCPU-hours."]}}